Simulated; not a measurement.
{"formula": "TaSbO4", "space_group": "Pna2_1", "property": "refractive index and optical absorption", "method": {"name": "r²SCAN by independent particles, moved to HSE06's gap, without excitons, local fields, phonons or spin–orbit coupling", "program": "dft", "known_error": "In our tests on 54 crystals with direct gaps over 1.2 eV, it missed the refractive index measured below the gap by 3% on average, while Abbe numbers were about a quarter too high, and absorption near the edge was often only half the measured."}, "notes": ["If p, d or f levels of Sb form a band edge, spin–orbit coupling mixes them, which can brighten a weak or forbidden transition, though not one that parity forbids, and can shrink the spread between polarisations.", "The onsets share the error of HSE06's gap. In our tests on 35 oxides of early transition metals to which it gave over 4 eV, HSE06's gap was always wider than the measured one, mostly an edge of absorption, by 1.0 eV on average.", "The remaining notes are on the crystal's structure and ground state.", "In a wide-gap oxide of Ti, V, Nb, Ta, Mo or W, the gap in r²SCAN is typically 0 to 15% below the measured edge of absorption, by our tests."], "values": {"refractive_index_at_long_wavelengths": 2.24, "electronic_permittivity": 5.01, "refractive_index_at_589_nm": 2.32, "refractive_index_at_589_nm_by_polarisation": {"along a": 2.37, "along b": 2.27, "along c": 2.31}, "birefringence_at_long_wavelengths": 0.084, "birefringence_at_589_nm": 0.098, "abbe_number": 22, "onset_of_direct_absorption_at_1_per_μm_eV": 4.26, "onset_above_band_gap_eV": 0.05, "onset_of_direct_absorption_at_10_per_μm_eV": 4.56, "direct_absorption_at_589_nm_per_μm": 0, "efficiency_of_an_ideal_solar_cell_0.5_μm_thick_by_direct_absorption_percent": 0.0}, "measured": ["Measured: refractive index 2.383 (stibiotantalite, at 589 nm, middle principal value).", "Measured: refractive index 2.374 (stibiotantalite, at 589 nm, least principal value).", "Measured: refractive index 2.4 (stibiotantalite, single crystal, at 589 nm, middle principal value).", "Measured: refractive index 2.39 (stibiotantalite, single crystal, at 589 nm, least principal value).", "Measured: refractive index 2.37 (stibiotantalite, at 589 nm, least principal value).", "Measured: refractive index 2.46 (stibiotantalite, single crystal, at 589 nm, greatest principal value).", "Measured: refractive index 2.45 (stibiotantalite, at 589 nm, greatest principal value).", "Measured: size of the birefringence 0.08 (stibiotantalite, single crystal, at 589 nm)."], "structure": {"cell": {"a": 5.545, "b": 4.931, "c": 11.899}, "sites": [["Ta", "4a", 0.121, 0.0092, 0], ["Sb", "4a", 0.0324, 0.4514, 0.252], ["O", "4a", 0.0794, 0.7084, 0.4395], ["O", "4a", 0.1331, 0.2232, 0.5404], ["O", "4a", 0.1511, 0.8357, 0.8378], ["O", "4a", 0.174, 0.1658, 0.1486]], "relaxed_in": "r²SCAN", "starting_structure": "a guess, made by putting other elements into another crystal's structure, and relaxing or resizing it with learned potentials"}, "ground_state": {"method": "r²SCAN", "program": "dft", "energy_above_hull_meV_per_atom": 0, "magnetic_order": "none"}, "notes_on_the_results": {"notes": ["Every transition is moved up by 0.74 eV, which makes the least direct gap 4.22 eV, as in HSE06. That is also its band gap, to within 0.02 eV.", "The transition across r²SCAN's least direct gap, at Γ, is weak: its Kane energy 2|p|²/m is 0.05 eV, as a mean over polarisations (0.00 along a, 0.14 along b and 0.00 along c). The first transition at that point whose mean Kane energy is 1 eV or more lies 0.95 eV higher.", "Some polarisation reaches 1 per μm at 4.24 eV, and at 4.49 eV all of them do, a spread of 0.25 eV. By axis, it is first reached at 4.24 eV along a, 4.49 eV along b and 4.33 eV along c.", "Up to 11 eV, the mean ε₂, smoothed by 0.1 eV, has a peak of 8.0 at 5.9 eV."]}, "run_times": {"this_property": ["HSE06 single point with band energies (24 atoms, 18 k-points, bands at 7 k-points): 39 s on 16 vCPUs (AMD EPYC).", "r²SCAN single point with independent-particle optics (24 atoms, 60 k-points, 30-point k-mesh for the optics, 195 bands, k·p interpolation between the k-points): 77 s on 4 vCPUs (AMD EPYC).", "r²SCAN single point with independent-particle optics (24 atoms, 60 k-points, 1 k-point for the optics, 58 empty bands): 45 s on 4 vCPUs (AMD EPYC).", "Together these used 19 vCPU-minutes."]}}